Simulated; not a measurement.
{"formula": "ZrSe2", "space_group": "P-3m1", "property": "an insulator's band gap by Slater's half-occupation idea, a semilocal stand-in for GW", "method": {"name": "the DFT-1/2 method, starting from the crystal as relaxed in r²SCAN+rVV10", "program": "VASP 6.6.1; Quantum ESPRESSO 7.5 for the free atoms' tabulated potentials", "run_in": "PBEsol-1/2", "in_general": "Ferreira, Marques and Teles's method (2008) adds to PBEsol the change in an atom's potential on losing half an electron, cut off to give the widest gap. It is self-consistent, without spin–orbit coupling. Against Tran and Blaha's measured gaps (2017), ours average 0.3 eV too wide for 32 semiconductors (at worst 1.0), and too narrow for five wide-gap oxides (0.5), seven wide-gap halides (1.0), and copper(I) oxide and halides (0.9). Quantum ESPRESSO's atomic code gives that change in the potential, and VASP the levels. Our own scripts trim the change, add it to the PAW data, choose the shells and radii, and find the band edges.", "caveats": ["Its base functional and its rule for d shells were kept here partly because the alternatives overshot measured gaps further, and this crystal may have been among those compared."]}, "structure": {"cell": {"a": 3.788, "c": 6.183}, "sites": [["Zr", "1a", 0, 0, 0], ["Se", "2d", "1/3", "2/3", 0.2537]], "relaxed_in": "r²SCAN+rVV10", "starting_structure": "a calculated one from the Materials Project"}, "values": {"band_gap_in_PBEsol-1/2_in_eV": 1.41, "excess_of_the_least_direct_gap_over_the_band_gap_in_PBEsol-1/2_in_eV": 0.7}, "notes_on_the_results": {"notes": ["Band gap in PBEsol-1/2, by VASP, on the structure that r²SCAN+rVV10 gave: 1.41 eV, indirect, from Γ to L. The least direct gap is 2.11 eV, at Γ.", "In plain PBEsol, the valence top's projection on the atoms' orbitals is 97% Se p. Half an electron was taken from Se 4p.", "The radius was scanned on a coarser k-mesh, where plain PBEsol gives a gap of 0.23 eV. With Se 4p's potential cut off at 1.66, 1.94 and 2.27 Å, the gap is 1.25, 1.40 and 1.21 eV, so 1.92 Å was taken, at the peak of a curve through those.", "With the correction, the projection is 97% Se p at the valence top, and 79% Zr d and 12% Se p at the conduction bottom.", "Band gap in r²SCAN+rVV10 itself, by our DFT code in the ground state: 0.59 eV, indirect, from Γ to L."]}, "run_times": {"this_calculation": ["VASP, PBEsol-1/2 ground state and band-edge search, with the coarser runs that choose the correction (3 atoms, 288 k-points): 44 s on 16 vCPUs (Intel Xeon)."]}}